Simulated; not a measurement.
{"formula": "Ag2ZnSiTe4", "space_group": "I-42m", "property": "dielectric response", "method": {"name": "r²SCAN perturbation theory for the field, and r²SCAN+rVV10 finite displacements for the vibrations, at 0 K", "program": "dft", "known_error": "In our tests against measurements, in r²SCAN, electronic permittivities over 5, in transition metals' compounds, were typically 16% too high (12 crystals), and static ones under 20 in those compounds were 13% off (10, mostly measured at room temperature)."}, "notes": ["In our tests on crystals that have gaps under 1.5 eV and no Pb or Bi, the electronic permittivity was up to 40% off.", "The indices and the reflectance, at normal incidence, hold well below the gap and above the vibrations, and the polarisability is by Clausius and Mossotti's relation. A single permittivity is a mean over directions, and the single index and the reflectance follow from the mean electronic permittivity. The principal indices are listed lowest first, and the birefringence is their spread.", "Tensors have x along a and y in the plane of a and b, and a Born tensor is that of the atom at its site's listed position, with a row for each direction of the field.", "The listed frequencies are harmonic, at Γ and transverse, with each degenerate set given once. Stability away from Γ wasn't calculated.", "The static permittivity is for a cell that keeps its shape, so it leaves out any part from a piezoelectric strain.", "The remaining notes are on the crystal's structure and ground state.", "The ground state's two gaps alone don't show whether spin–orbit coupling has inverted the bands.", "r²SCAN+rVV10 puts Cu's and Ag's filled d levels too high, so such a compound's gap is typically 0.6 to 1.1 eV too narrow, and can close.", "With spin–orbit coupling a gap in r²SCAN+rVV10 is usually too narrow, unless the bands are inverted, so it needn't be nearer the real one than the gap without."], "caution": "Some of these results are doubtful; see the notes after them.", "values": {"static_permittivity": 11.9, "electronic_permittivity": 9.73, "ionic_permittivity": 2.19, "refractive_index": 3.12, "principal_refractive_indices": [3.099, 3.099, 3.162], "birefringence": 0.063, "reflectance_below_the_gap": 0.265, "electronic_polarisability_Å3_per_formula_unit": 41.8, "static_permittivity_tensor": [[12.3, 0, 0], [0, 12.3, 0], [0, 0, 11.1]], "electronic_permittivity_tensor": [[9.6, 0, 0], [0, 9.6, 0], [0, 0, 10.0]], "born_charges_e": [{"site": "Ag", "mean": 1.08, "tensor": [[1.03, -0.11, 0], [0.11, 1.03, 0], [0, 0, 1.18]]}, {"site": "Zn", "mean": 2.22, "tensor": [[2.6, 0, 0], [0, 2.6, 0], [0, 0, 1.47]]}, {"site": "Si", "mean": 2.39, "tensor": [[2.52, 0, 0], [0, 2.52, 0], [0, 0, 2.13]]}, {"site": "Te", "mean": -1.69, "tensor": [[-1.8, -0.86, 0.19], [-0.86, -1.8, 0.19], [0.17, 0.17, -1.49]]}], "infrared_active_frequencies_cm-1": [33, 58, 75, 124, 125, 138, 157, 170, 321, 348], "permittivity_that_each_adds": [0.01, 0.16, 0.01, 0.45, 0.17, 0.07, 0.74, 0.06, 0.38, 0.13], "other_optical_frequencies_cm-1": [41, 126, 131, 149, 168], "highest_polar_longitudinal_frequency_cm-1": 355}, "structure": {"cell": {"a": 6.047, "c": 12.875}, "sites": [["Ag", "4d", 0, 0.5, 0.25], ["Zn", "2a", 0, 0, 0], ["Si", "2b", 0, 0, 0.5], ["Te", "8i", 0.2402, 0.2402, 0.3837]], "relaxed_in": "r²SCAN+rVV10", "starting_structure": "a guess, made by putting other elements into a structure that a learned potential had relaxed, and scaling its cell"}, "ground_state": {"method": "r²SCAN+rVV10", "program": "dft", "energy_above_hull_meV_per_atom": 34, "magnetic_order": "none"}, "notes_on_the_results": {"notes": ["The least direct gap is only 0.49 eV in r²SCAN+rVV10, whose gaps are usually too narrow, so the electronic permittivity and the figures that grow with it may be too large. In our tests r²SCAN's ε∞ was 7% above measurement in GaAs, but 29% in Cu₂O, whose band edge has d states.", "Of the 2.19 that the ions add to the mean permittivity, 0.74 comes from the vibration at 157 cm⁻¹ (kinetic energy 54% Zn and 43% Te), 0.45 from that at 124 cm⁻¹ (40% Ag, 40% Te and 19% Zn) and 0.38 from that at 321 cm⁻¹ (89% Si and 10% Te). The lowest vibration that adds 0.1 or more is at 58 cm⁻¹ (62% Ag and 35% Te), and adds 0.16. The polar vibrations' mean frequency, weighted by what each adds and taken over inverse squares, is 129 cm⁻¹. That leaves out those under 58 cm⁻¹, which together add only 0.01.", "The lowest optical vibration's kinetic energy is 48% Te, 32% Ag and 18% Zn, and the highest one's 88% Si.", "Spin–orbit coupling may invert the bands, and these values, which leave it out, could then be far off."]}, "run_times": {"this_property": ["r²SCAN+rVV10 finite-difference Γ-point phonons with their ground state (8 atoms, 144 k-points): 58 s on 16 vCPUs (AMD EPYC).", "r²SCAN DFPT permittivity and Born charges with their ground state (8 atoms, 144 k-points, further k-points of its own for the field's response): 52 s on 16 vCPUs (AMD EPYC).", "Together these used 29 vCPU-minutes."]}}